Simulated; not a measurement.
{"formula": "Na2PbUTe4", "space_group": "P2/m", "property": "band gap", "method": {"name": "HSE06, without phonons or spin–orbit coupling", "program": "dft", "known_error": "We have no test on such magnets, and in our tests on four magnetic dioxides of actinides HSE06 missed the measured gap by 0.3 eV on average."}, "notes": ["Whether the gap is direct is judged in the zone of the magnetic cell, which is twice as large as the crystal's primitive cell and folds its bands.", "Spin–orbit coupling, which is left out, splits a partly filled f shell, and may change this gap markedly.", "The remaining notes are on the crystal's structure and ground state.", "A partly filled 5f shell has several states in r²SCAN, and a calculation can end in one that is up to 0.1 eV per atom above the lowest, with another gap and another ranking of the magnetic orders.", "The ground state's moments on uranium are the spins alone, without the orbital moments that spin–orbit coupling brings. The real moments on uranium, and their order, may be quite different, or they may vanish.", "r²SCAN+rVV10 can choose the wrong magnetic order, or give one to a crystal that really has none."], "values": {"band_gap_eV": 1.33, "gap_type": "indirect, but nearly direct", "least_direct_gap_eV": 1.36, "band_gap_with_spin_orbit_eV": null}, "structure": {"cell": {"a": 7.761, "b": 4.522, "c": 7.886, "beta": 109.2}, "sites": [["Na", "1a", 0, 0, 0], ["Na", "1f", 0, 0.5, 0.5], ["Pb", "1e", 0.5, 0.5, 0], ["U", "1g", 0.5, 0, 0.5], ["Te", "2m", 0.2602, 0, 0.7352], ["Te", "2n", 0.262, 0.5, 0.2645]], "relaxed_in": "r²SCAN+rVV10", "starting_structure": "a calculated one from the Alexandria database"}, "ground_state": {"method": "r²SCAN+rVV10", "program": "dft", "energy_above_hull_meV_per_atom": 9, "band_gap_eV": 0.5, "band_gap_with_spin_orbit_eV": 0.45, "magnetic_order": "antiferromagnetic"}, "notes_on_the_results": {"notes": ["HSE06 with spin–orbit coupling isn't set up here for magnets. The change that the coupling makes in r²SCAN+rVV10 would leave a gap of 1.28 eV, but what it does to this partly filled shell there needn't hold in HSE06."]}, "run_times": {"this_property": ["HSE06 single point with band energies (16 atoms, 18 k-points, bands at 8 k-points, spin-polarised): 27 min on 16 vCPUs (Intel Xeon).", "HSE06 single point with band energies (16 atoms, 18 k-points, bands at 8 k-points, spin-polarised): 57 min on 32 vCPUs (Intel Xeon).", "PBEsol+U single point, with its SCF unconverged (16 atoms, 6 k-points, spin-polarised): 67 s on 4 vCPUs (Intel Xeon).", "PBEsol+U single point, 2 runs (16 atoms, 6 k-points, spin-polarised): 28 s to 2.9 min each on 4 vCPUs (Intel Xeon).", "PBEsol+U search for the lowest filling of the orbitals (16 atoms, 6 k-points, spin-polarised, light settings): 9.6 min on 4 vCPUs (Intel Xeon).", "Together these used 38 vCPU-hours."]}}